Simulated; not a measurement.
{"formula": "RbYMnTe3", "space_group": "Cmcm", "property": "relaxed structure and formation energy", "method": {"name": "r²SCAN+rVV10", "program": "dft"}, "notes": ["A learned potential took the relaxation's first steps, and DFT finished it. No distortion of lower symmetry was looked for, except any that an order of spins or orbitals brings, so the crystal may be unstable against one.", "The values with spin–orbit coupling rest on a further run, with no atom moved and the spins started along c. All the others leave it out.", "The hull is built from a list of measured and predicted phases of these elements, in the same method. Most of those were relaxed by a learned potential and then loosely by DFT, which in a few left the potential's cell as it was.", "In our tests the cohesive energies of 22 transition metals missed by 0.4 eV per atom on average, and a compound carries its elements' errors in proportion.", "A label such as Te1 counts that element's sites, in the structure's order.", "Its gap is called direct or indirect in the zone of the magnetic cell, which is twice as large as the crystal's primitive cell and folds its bands.", "Without a U, the gap in r²SCAN+rVV10 of a compound with moments on an open d shell can be several times too narrow.", "With spin–orbit coupling a gap in r²SCAN+rVV10 is usually too narrow, so it needn't be nearer the real one than the gap without.", "r²SCAN+rVV10 can choose the wrong magnetic order, or give one to a crystal that really has none."], "caution": "Some of these results are doubtful; see the notes after them.", "values": {"formation_energy_eV_per_atom": -1.311, "energy_above_hull_meV_per_atom": 0, "cohesive_energy_eV_per_atom": 4.0, "band_gap_eV": 1.74, "gap_is_direct": false, "least_direct_gap_eV": 1.77, "density_g_per_cm3": 4.94, "volume_Å3_per_atom": 34.27, "magnetic_order": "antiferromagnetic", "kind_of_order_is_decided_in_this_method": true, "net_moment_μB_per_formula_unit": 0.0, "formation_energy_with_spin_orbit_eV_per_atom": -1.303, "band_gap_with_spin_orbit_eV": 1.56, "dimensions_of_bonding": 3, "is_polar": false, "nearest_neighbours_Å": {"Mn–Te": 2.69, "Y–Te": 3.09, "Rb–Te": 3.65}, "neighbours": {"Rb": "8 Te (2 at 3.65, 4 at 3.73 and 2 at 4.03 Å)", "Y": "6 Te (4 at 3.09 and 2 at 3.10 Å) [YTe₆ octahedron]", "Mn": "4 Te (2 at 2.69 and 2 at 2.75 Å) [MnTe₄ tetrahedron, angles 107 to 115°]", "Te1": "2 Mn at 2.75 Å (107° apart), 2 Y at 3.10 Å and 2 Rb at 3.65 Å", "Te2": "1 Mn at 2.69 Å, 2 Y at 3.09 Å and 3 Rb (2 at 3.73 and 1 at 4.03 Å)"}, "shortest_distances_of_other_pairs_Å": {"Y–Mn": 3.71}, "lowest_mixture_of_other_formulas": [{"formula": "RbYTe2", "space_group": "R-3m", "share_of_atoms": 0.667, "formation_energy_eV_per_atom": -1.66, "structure_is_by_analogy": true}, {"formula": "MnTe", "space_group": "P4/nmm", "share_of_atoms": 0.333, "formation_energy_eV_per_atom": -0.568, "structure_is_from": "our own calculations"}], "energy_above_that_mixture_meV_per_atom": -15}, "structure": {"cell": {"a": 4.417, "b": 15.949, "c": 11.675}, "sites": [["Rb", "4c", 0, 0.2534, 0.25], ["Y", "4a", 0, 0, 0], ["Mn", "4c", 0, 0.5383, 0.25], ["Te", "4c", 0, 0.9353, 0.25], ["Te", "8f", 0, 0.3708, 0.5561]], "relaxed_in": "r²SCAN+rVV10", "before_relaxation": {"source": "a calculated one, made by putting other elements into a structure from the Materials Project or the Crystallography Open Database and relaxing it with the learned potential PET-OMat", "space_group": "Cmcm", "cell": {"a": 4.449, "b": 16.689, "c": 11.734}, "sites": [["Rb", "4c", 0, 0.2519, 0.25], ["Y", "4a", 0, 0, 0], ["Mn", "4c", 0, 0.5346, 0.25], ["Te", "4c", 0, 0.9354, 0.25], ["Te", "8f", 0, 0.3769, 0.5587]]}}, "notes_on_the_results": {"notes": ["Through its 6 Te, Y shares edges with 2 Y and 4 Mn, and corners with 2 Y (Y–Te–Y 141°). Through its 4 Te, Mn shares edges with 4 Y, and corners with 2 Mn (Mn–Te–Mn 107°). That count leaves out Rb.", "The formation energy is relative to bcc Rb, hcp Y (ferromagnetic in r²SCAN+rVV10, unlike the real metal; the moments lower that metal by about 40 meV per Y atom), antiferromagnetic δ-Mn (lower in r²SCAN+rVV10 than its usual form) and trigonal Te.", "The MnTe in the mixture lies 12 meV per atom below its usual form, which is in space group P6_3/mmc (COD 1537607).", "Another structure of this formula, one from OQMD in space group Pnma, is level with the crystal, and has nearly the same volume.", "Its band edges weren't searched for again with spin–orbit coupling, so its gap with that may be too wide."], "on_the_method": {"known_error": "On compounds with a large volume per atom in our tests, it missed measured formation enthalpies by 0.06 eV per atom and volumes by 1.7% on average. Its competing phases and elements may have used any of our builds. Put on one zero, their energies agreed within 0.13 meV per atom in nine of ten, but about one magnetic run in fifty ended in another state."}}, "run_times": {"relaxation_and_ground_state": ["r²SCAN+rVV10 single point, 3 runs (12 atoms, spin-polarised): from 12 s (24 k-points) to 68 s (160 k-points) on 4 vCPUs, summing to 1.7 min.", "r²SCAN+rVV10 single point (24 atoms, 60 k-points, spin-polarised): 4 s on one H100 GPU.", "r²SCAN+rVV10 relaxation (12 atoms, 81 k-points, spin-polarised, 7 steps): 5 s on one H100 GPU.", "r²SCAN+rVV10 relaxation (24 atoms, 12 k-points, spin-polarised, 4 steps): 27 s on 16 vCPUs (Intel Xeon).", "r²SCAN+rVV10 single point, 11 runs (spin-polarised, light settings): from 12 s (12 atoms, 80 k-points) to 49 s (24 atoms, 40 k-points) on 16 vCPUs (Intel Xeon), summing to 5.0 min.", "r²SCAN+rVV10 single point with band energies, 3 runs (24 atoms, spin-polarised): from 16 s (8 k-points, bands at 13 k-points) to 57 s (60 k-points, bands at 63 k-points) on 16 vCPUs (AMD EPYC), summing to 1.9 min.", "r²SCAN+rVV10+SOC single point with band energies (24 atoms, 8 k-points, bands at 13 k-points): 8.0 min on 16 vCPUs (Intel Xeon).", "Together these used 4.2 vCPU-hours and 9 s of an H100."]}}